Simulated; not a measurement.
{"formula": "La2ScAlS6", "space_group": "P2_1/c", "property": "band gap under pressure", "method": {"name": "r²SCAN, from cells of slightly less and more volume with the shape and atoms relaxed, at 0 K", "program": "dft", "known_error": "In our tests of r²SCAN on nine mostly stiff crystals without moments, the gap's dE/d ln V was on average 1.0 eV from the measured one and its dE/dP 7 meV per GPa, though a soft crystal's error per GPa can be many times that."}, "notes": ["The remaining notes are on the crystal's structure and ground state.", "The gap in r²SCAN is typically 20 to 30% too narrow, by our tests."], "values": {"gap_slope_with_pressure_meV_per_GPa": 15.6, "gap_slope_with_log_volume_eV": -1.29, "least_direct_gap_slope_with_log_volume_eV": -1.29, "hydrostatic_bulk_modulus_GPa": 82.9}, "structure": {"cell": {"a": 6.523, "b": 7.056, "c": 11.451, "beta": 124.4}, "sites": [["La", "4e", 0.282, 0.0912, 0.752], ["Sc", "2a", 0, 0, 0], ["Al", "2d", 0.5, 0, 0.5], ["S", "4e", 0.1547, 0.0204, 0.2585], ["S", "4e", 0.2449, 0.6839, 0.0508], ["S", "4e", 0.3709, 0.1977, 0.052]], "relaxed_in": "r²SCAN", "starting_structure": "a calculated one from the Alexandria database"}, "ground_state": {"method": "r²SCAN", "program": "dft", "energy_above_hull_meV_per_atom": 28, "band_gap_eV": 2.2, "magnetic_order": "none"}, "notes_on_the_results": {"notes": ["With 2% less and more volume (steps of 0.02 in ln V), and the shape and atoms relaxed, the pressure changes by +1.73 and −1.59 GPa, which is a bulk modulus of 82.9 GPa. Each 1% of volume changes a by 0.42%, b by 0.28% and c by 0.34%, and the angles too.", "The r²SCAN gap changes by +24 meV when squeezed and by −28 meV when stretched, so dE/d ln V is −1.29 eV and dE/dP is 15.6 meV per GPa.", "The gap stays direct, so the least direct gap has nearly the same slope."]}, "run_times": {"this_property": ["r²SCAN relaxation in a fixed cell, 7 runs (20 atoms, 96 k-points): from 16 s (1 step) to 43 s (4 steps) on 16 vCPUs (AMD EPYC), summing to 3.0 min.", "r²SCAN single point with band energies, 3 runs (20 atoms, 24 k-points): from 10 s (bands at 36 k-points) to 15 s (bands at 56 k-points) on 16 vCPUs (AMD EPYC), summing to 39 s.", "Together these used 58 vCPU-minutes."]}}